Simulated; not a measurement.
{"formula": "Ca3MgO4", "space_group": "Cmmm", "property": "band gap", "method": {"name": "HSE06, without phonons or spin–orbit coupling, but for the values that name the coupling", "program": "dft", "known_error": "In our tests on four oxides of alkali or alkaline-earth metals to which it gave over 4 eV, HSE06 was 1.0 to 1.7 eV narrower than the measured band gap."}, "notes": ["Coordinates of k are in the reciprocal axes of the conventional cell.", "In hindsight, the tests on four oxides probably overstate HSE06's error by about a fifth, since for Li₂O and CaO they set its indirect gap against a measured one that is probably direct. With its direct gaps for those two, HSE06 is about 0.8 to 1.35 eV too narrow."], "structure": {"cell": {"a": 6.603, "b": 9.329, "c": 3.302}, "sites": [["Ca", "2a", 0, 0, 0], ["Ca", "4f", 0.25, 0.25, 0.5], ["Mg", "2b", 0.5, 0, 0], ["O", "4h", 0.2641, 0, 0.5], ["O", "4i", 0, 0.2577, 0]], "relaxed_in": "r²SCAN", "starting_structure": "a calculated one from the Alexandria database"}, "values": {"band_gap_eV": 5.61, "gap_type": "indirect", "valence_top_at": "Γ", "conduction_bottom_at": "zone-boundary point k = (0, 1, 0.5)", "least_direct_gap_eV": 5.67, "least_direct_gap_at": "Γ", "band_gap_with_spin_orbit_eV": 5.6}, "ground_state": {"method": "r²SCAN", "program": "dft", "energy_above_hull_meV_per_atom": 85, "band_gap_eV": 4.47, "magnetic_order": "none"}, "notes_on_the_results": {"notes": ["The gap with spin–orbit coupling is HSE06's, less the 0.01 eV that the coupling takes from the gap in r²SCAN on this structure."]}, "run_times": {"this_property": ["HSE06 single point with band energies (8 atoms, 54 k-points, bands at 1 k-point): 15 s on 16 vCPUs (AMD EPYC).", "r²SCAN+SOC single point with band energies (8 atoms, 96 k-points, with a search for the band edges over many further k-points): 25 s on 16 vCPUs (AMD EPYC).", "Together these used 11 vCPU-minutes.", "Of these, the runs added for a study of the band edges with spin–orbit coupling (methods run: r²SCAN+SOC) used 6.7 vCPU-minutes.", "A calculation may also rest on runs that weren't added for it."]}}